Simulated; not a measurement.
{"formula": "ErCu4Al8", "space_group": "I4/mmm", "property": "Bader charges", "method": {"name": "r²SCAN, with Bader's analysis of the density", "program": "our DFT code", "known_error": "In our tests on ten compounds of lanthanides with 4f in the core, our DFT code's charge on the lanthanide was 0.03 to 0.08 e higher than VASP's, and no other element's differed by more."}, "notes": ["Sites are numbered by element in the order of the structure's list, and are given only where an element's atoms differ by 0.05 e or more.", "A Bader charge is not an oxidation state: in a salt it's usually smaller, and in an alloy it also counts how the atoms share the space.", "Our own script averages the atoms' charges, and gives any maximum of the density on a bond between two like atoms of a non-metal or metalloid to those atoms.", "Electrons between the atoms, as in an electride, count as an atom's unless the density has a maximum there.", "The remaining notes are on the crystal's structure and ground state.", "Er is calculated as trivalent, with its 4f electrons held in the core, so their moment and levels are left out. Its PAW file is pslibrary's, regenerated with an added f projector that was set by agreement with VASP."], "structure": {"cell": {"a": 8.725, "c": 5.078}, "sites": [["Er", "2a", 0, 0, 0], ["Cu", "8f", 0.25, 0.25, 0.25], ["Al", "8i", 0.348, 0, 0], ["Al", "8j", 0.2815, 0.5, 0]], "relaxed_in": "r²SCAN", "starting_structure": "a calculated one from the Materials Project"}, "values": {"mean_charges_e": {"Er": 1.39, "Cu": -1.52, "Al": 0.58}, "charges_of_unlike_sites_e": {"Al1": 0.5, "Al2": 0.67}, "mean_basin_volumes_Å3": {"Er": 16.2, "Cu": 18.5, "Al": 12.9}}, "ground_state": {"method": "r²SCAN", "program": "our DFT code", "energy_above_hull_meV_per_atom": 0, "magnetic_order_without_4f_moments": "none"}, "run_times": {"this_property": ["Our DFT code, r²SCAN single point with Bader charges (13 atoms, 500 k-points): 58 s on 4 vCPUs (AMD EPYC)."]}}